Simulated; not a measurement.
{"material": "amorphous Al₆₁Si₂₅Ti₁₄ oxide", "nominal_atomic_percent": {"Al": 22.63, "O": 62.89, "Si": 9.28, "Ti": 5.19}, "how_its_cells_were_made": "The learned potential PET-MAD-S 1.6 cooled 6 melts of about 97 atoms (starting temperature 3300 to 4200 K) at 72 to 92 K/ps, with its pressure corrected to DFT's, to 45% of their starting temperature, and then to 300 K in a few ps. VASP, in r²SCAN+rVV10 without spin, then relaxed each glass's atoms and volume at 0 K. Springs kept the hot anions from pairing. So fast a quench leaves more disorder than a real glass has, and the composition may really crystallise or unmix.", "cells": 6, "density": {"method": "The volume that VASP's r²SCAN+rVV10 gave after the learned potential's quench.", "known_error": "It was 4% from the measured density (root mean square) in 45 oxide glasses and dense films.", "g_per_cm3": 3.04}, "thermal_conductivity": {"method": "Calculated by the harmonic theory of Allen and Feldman, in r²SCAN+rVV10 without spin, by our plane-wave PAW DFT code. That relaxed each cell's atoms again at its volume, to 0.003 eV/Å, and found its force constants by perturbation theory, at 500 eV and Γ. They were interpolated to 4×4×4 wavevectors, with the long-ranged forces of the Born charges. A mode's diffusivity sums its couplings to the others by the heat flux, and we gave that sum's delta function a Gaussian's standard deviation of 1.5 meV, which is four spacings of the lower half of the modes. The modes have Bose–Einstein statistics, and the structure is frozen at every temperature. Anharmonicity, the long free paths of sound waves, any electrons' heat and a film's interfaces are left out.", "known_error": "It usually reads low, and it failed its check on films. For about 55 bulk oxide glasses at room temperature, it gave a median 0.8 of the measured value, and 0.65 to 1.1 for eight in ten. About a quarter of those were measured as diffusivities, which we multiplied by our own heat capacities. For 19 oxide and nitride films the median was 0.8 too, but that range was 0.5 to 1.6, and it predicted the changes between one laboratory's films no better than assuming none. In–Zn and In–Ga–Zn oxides read 0.45 to 0.75, and no oxide of Hf or Zr could be checked. Other temperatures are nearly unchecked, and the cold values can be much lower still, as Si₃N₄'s was at 100 K.", "numerical_tests": "In tests on three to fourteen oxide cells each, other k-points, a higher cutoff or HSE06 moved the value at 300 K by under 2%. Twice the atoms moved Al₂O₃'s by 2%, and SiO₂'s by −1 ± 8%. VASP's force constants, with our own sum, agreed within 3% in two cells.", "cautions": ["Some of these results are doubtful; see the notes after them."], "at_300_k_w_per_m_k": 1.19, "its_standard_error_over_the_cells": 0.02, "by_cell_at_300_k_w_per_m_k": {"1": 1.17, "2": 1.18, "3": 1.17, "4": 1.19, "5": 1.28, "6": 1.14}, "thermal_diffusivity_at_300_k_mm2_per_s": 0.521, "by_temperature_w_per_m_k": {"100 K": 0.49, "150 K": 0.746, "200 K": 0.94, "250 K": 1.08, "300 K": 1.19, "400 K": 1.33, "500 K": 1.41, "600 K": 1.46}, "notes_on_the_results": {"cautions": ["In cells 4 and 5, halving or doubling the Gaussian changes the value at 100 K by 10%."]}}, "minimum_thermal_conductivity": {"method": "Cahill and Pohl's formula, for comparison, with the speeds of sound from Voigt's averages of VASP's r²SCAN+rVV10 elastic constants. For those a learned potential proposed how the ions follow a strain.", "known_error": "For about 75 oxides and nitrides, the value at 300 K was a median 1.0 times the measured one, and 0.7 to 1.6 for eight in ten. Such cells' Young's moduli average about a fifth under the measured ones, so the speeds are probably a tenth low.", "longitudinal_and_transverse_speeds_km_per_s": [7.28, 4.04], "at_300_k_w_per_m_k": 1.3, "at_high_temperature_w_per_m_k": 1.7}, "thermodynamics": {"method": "Our harmonic sums over the same r²SCAN+rVV10 modes of our DFT code, at constant volume.", "known_error": "They weren't checked against measurements. They leave out anharmonicity, expansion, the glass transition and the configurational entropy.", "heat_capacity_j_per_g_k": {"100 K": 0.233, "150 K": 0.397, "200 K": 0.54, "250 K": 0.656, "300 K": 0.75, "400 K": 0.882, "500 K": 0.965, "600 K": 1.02}, "vibrational_entropy_at_300_k_j_per_k_and_mole_of_atoms": 13.7, "zero_point_energy_mev_per_atom": 92.7}, "vibrations": {"method": "Our sums over the same harmonic r²SCAN+rVV10 modes and Allen–Feldman diffusivities of our DFT code, with the cells pooled. A participation ratio is 1 where all atoms share a mode's energy equally.", "known_error": "They weren't checked against measurements. In four cells of various glasses, VASP's wavenumbers agreed within about 5 cm⁻¹ (root mean square). So small a cell describes the lowest band poorly, and overstates a localised mode's participation ratio.", "columns": ["per cent of the modes", "their mean diffusivity in mm²/s", "per cent of the conductivity at 300 K", "their mean participation ratio at Γ", "per cent of the infrared intensity at Γ, by the Born charges of every cell"], "by_wavenumber_per_cm": {"0 to 100": [3.1, 1.144, 10.6, 0.4, 0.2], "100 to 200": [11.6, 0.691, 23.0, 0.46, 1.7], "200 to 300": [14.7, 0.58, 22.7, 0.48, 4.4], "300 to 400": [14.4, 0.506, 17.4, 0.49, 9.4], "400 to 500": [11.9, 0.428, 10.6, 0.47, 11.1], "500 to 600": [10.3, 0.379, 6.8, 0.4, 13.8], "600 to 700": [9.5, 0.327, 4.5, 0.35, 13.6], "700 to 800": [7.5, 0.251, 2.2, 0.26, 13.6], "800 to 900": [6.1, 0.233, 1.2, 0.19, 12.2], "900 to 1000": [5.0, 0.193, 0.6, 0.13, 7.8], "1000 to 1100": [3.8, 0.136, 0.3, 0.09, 6.9], "1100 to 1200": [2.0, 0.173, 0.1, 0.05, 4.8], "1200 to 1300": [0.2, 0.052, 0.0, 0.02, 0.5]}}, "dielectric_response": {"method": "Perturbation theory in r²SCAN+rVV10 by our DFT code, on a shifted 2×2×2 mesh, with the ions' part from the harmonic modes at Γ. One soft mode can dominate that part in a cell, so these are medians over every cell.", "known_error": "These weren't themselves checked against measurements. In 356 oxide cells both constants were a median 2% above those of a method in VASP, whose static constant erred by about 25% against measured oxides. That one was 1.6 to 1.8 times too high for five of nine films with much La or Zr, and only 0.4 to 0.6 of the four highest measured constants, those of Nb₂O₅, SrTa₂O₆, LaLuO₃ and a bismuth borate.", "electronic_dielectric_constant": 2.93, "static_dielectric_constant": 8.44, "mean_born_charges_e": {"Al": 2.87, "O": -1.85, "Si": 3.3, "Ti": 4.05}}, "run_times": ["r²SCAN+rVV10 relaxation, perturbation theory with a field and Allen–Feldman sums in our DFT code, 6 runs (97 atoms): 335 to 452 s each on 16 vCPUs (AMD EPYC)."]}